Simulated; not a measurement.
{"material": "A free film of antipolar orthorhombic (Pbca) HfO2 with (001) faces, 6 layers of cations thick, at +3% biaxial strain, bare", "series": ["A free film of antipolar orthorhombic (Pbca) HfO2 with (001) faces, 6 layers of cations thick, bare. What changes is the strain.", "A free film of HfO2 with faces that come from the fluorite cube's {100}, 6 layers of cations thick, at +3% biaxial strain, bare. What changes is the phase and its face.", "A free film of a compound in the phase antipolar orthorhombic (Pbca) with (001) faces, 6 layers of cations thick, at +3% biaxial strain, bare. What changes is the compound."], "method": "Plane-wave PAW DFT in VASP 6.6.1, with static nuclei and a 600 eV cutoff, on a neutral periodic film of Hf24O48 with 14 Å of vacuum and a dipole correction. It was cut from the crystal's r²SCAN+rVV10 structure (indexed on a cell of 9.976, 5.215 and 5.042 Å at 90.0°, 90.0° and 90.0°), with a face of 5.372 × 10.276 Å at 90.0°. Energies are on a 2×1 k-mesh that is shifted off Γ. Levels are on a 2×2 one with Γ, which can miss a band's edge, and so are HSE06's energies, as differences from r²SCAN+rVV10's. One-shot HSE06 is HSE06's energy and levels on r²SCAN+rVV10's orbitals, without self-consistency. There is no vibrational energy, substrate or electrode. The learned potential PET-MAD, with an electrostatic term of ours, relaxed 1582 arrangements of a face on 5 cuts of the crystal, with the inside held, and then 94 whole films. It also relaxed 17 starts made from the forms that like films take at another thickness or strain, in a smaller cell or in a like compound. With steps from PET-MAD, r²SCAN+rVV10 relaxed 8 structures, and this is the lowest that keeps the phase. The others ended +0.06, +0.25, +0.43, +0.56, +0.63, +0.65 and -1.34 eV from it. No larger cell was searched, and no other phase unless this film or a like one fell into it. Every atom was free, with no symmetry. The other functionals' values are single points on that structure and on its crystal's. By our own marks, a film keeps its phase if at most a twentieth of its middle layers' bonds break, as few are new, and as vectors they lie within 0.35 Å of the crystal's on average. A bond that moves by over 1.2 Å counts as broken.", "known_errors": ["r²SCAN+rVV10's bare surface energies, as means over Wulff shapes, against 17 measured on oxides, nearly all by calorimetry on powders: 28% off on average (our mark is 25%), and 7 are too large in size; the changes between them are 79% off (mark 50%), and 37 of 49 go the right way. This missed our marks. The measurements disagree too: monoclinic ZrO2 has 3.45 J/m² by its heat of solution (Radha et al., 2009), and 1.93 by that of adsorbing water (Drazin and Castro, 2015).", "r²SCAN+rVV10's shifts of the outer atoms, against 18 from diffraction on TiO2, Al2O3, MgO and ZnO: 64% off on average (our mark is 40%), and 12 are too large in size; 16 of 18 have the right sign. This missed our marks.", "The crystals' ionisation energies in HSE06, one-shot or self-consistent, against 9 from photoemission on oxides and GaN: 7% off on average (our mark is 10%), and 3 are too large in size; the changes between them are 71% off (mark 50%), and 24 of 27 go the right way. This missed our marks.", "A search with twice the effort, from another seed, found a lower form, by over 0.02 J/m², in 0 of 40 bare films that keep their phase. The largest gain was 0.00 J/m², or 0% of their mean surface energy.", "The records give the forms so found, but a film with no such start may have missed as much.", "In PBEsol, Quantum ESPRESSO's energies for each area differ from VASP's by 1.1% on average, in 82 of our bare films.", "On average over the 348 of our bare HfO2 films that had both, one-shot HSE06 differs from self-consistent HSE06 by 0.3% in the energy for each area, +0.05 eV (+0.6%) in the ionisation energy and +0.13 eV (+2.5%) in the gap.", "Another code, our DFT code, with its own PAW files, puts the polar, antipolar and tetragonal crystals' r²SCAN+rVV10 energies over the monoclinic's within 2.1 meV per cation of VASP's, and within 3.5%."], "doubts": ["It was cut through a plane of cations, which left at least one face grooved or stepped, with its outer plane only partly filled. Its layers here are equal groups of cations in order of their heights as cut, and one may span two planes.", "Some of these results are doubtful; see the notes after them."], "thickness_at_the_crystal's_density_nm": 1.48, "r²SCAN+rVV10_phase": "Of the 100 bonds that its middle has as cut, it has broken 0, and it has made 0 new. As vectors they lie 0.09 Å from the crystal's. The coordination there is 6.8. So it keeps its phase. It is only metastable, as another film that was found lies 1.34 eV a cell (56 meV per cation) lower in r²SCAN+rVV10, at the same lattice. Of the 84 bonds that that one's middle has as cut, it has broken 14, and it has made 0 new. As vectors they lie 0.62 Å from the crystal's. The coordination there is 6.6. So it has left its phase, as it was cut. Of the compound's crystals that we calculated, each turned and strained to fit, the nearest to its middle is monoclinic (P2₁/c), with the atoms a root-mean-square 0.16 Å off, and the next is non-polar orthorhombic (Pbcn), at 0.37 Å. That is no close fit.", "energies": {"about": "The film's energy over that of its crystal under the same strain, for the area of its two faces, so it's their mean.", "surface_energy_J_per_m2": {"r²SCAN+rVV10": 2.031, "r²SCAN": 1.775, "PBEsol": 1.638, "LDA": 1.844, "one-shot HSE06": 1.61, "spread_as_percent_of_the_main_value": 21}, "the_compound's_usual_phase": "monoclinic (P2₁/c)", "the_film's_energy_over_that_phase's_crystal_meV_per_cation": {"r²SCAN+rVV10": 699.4, "r²SCAN": 633.3, "PBEsol": 598.2, "LDA": 689.0, "one-shot HSE06": 608.6}, "its_own_crystal's_part_of_that_meV_per_cation": {"r²SCAN+rVV10": 116.4, "r²SCAN": 123.6, "PBEsol": 127.9, "LDA": 159.5, "one-shot HSE06": 146.5}}, "r²SCAN+rVV10_stress": {"about": "The film's stress beyond its crystal's, as the mean of its two faces. It's positive where a face would shrink, and x is along the cell's first axis.", "surface_stress_N_per_m": {"xx": -3.17, "yy": -0.47, "xy": 0.0}, "the_crystal's_own_GPa": {"xx": 15.28, "yy": 13.86, "xy": 0.01}}, "levels_eV": {"the_top's_vacuum_over_the_bottom's": {"r²SCAN+rVV10": 0.0, "r²SCAN": 0.0, "PBEsol": 0.0, "LDA": 0.0}, "about_the_edges": "Against the vacuum beside each face. The film's own edges are its last filled and first empty levels, wherever in the film they lie. The crystal's edges are those of the bulk, placed by the mean potential at the middle layers' cations, so they leave out surface states and confinement.", "the_film's_own_edges": {"r²SCAN+rVV10": {"top": {"ionisation_energy": 6.49, "electron_affinity": 1.97}, "bottom": {"ionisation_energy": 6.49, "electron_affinity": 1.97}, "gap": 4.52}, "one-shot HSE06": {"top": {"ionisation_energy": 7.25, "electron_affinity": 1.55}, "bottom": {"ionisation_energy": 7.25, "electron_affinity": 1.54}, "gap": 5.7}}, "the_crystal's_edges": {"r²SCAN+rVV10": {"top": {"ionisation_energy": 6.6, "electron_affinity": 1.96}, "bottom": {"ionisation_energy": 6.6, "electron_affinity": 1.95}, "gap": 4.64}, "one-shot HSE06": {"top": {"ionisation_energy": 7.34, "electron_affinity": 1.45}, "bottom": {"ionisation_energy": 7.34, "electron_affinity": 1.45}, "gap": 5.9}}}, "r²SCAN+rVV10_structure": {"about": "Coordinations are Hoppe's effective ones, with their weighted bond lengths. An anion's charge is Bader's, with its hydrogens'. A face's anions are those down to 1.2 Å under its outer layer of cations.", "space_group_within_0.05_A": "Pca2_1", "its_cut_leaves_two_like_faces": true, "the_crystal": {"coordination": 6.9, "bond_A": 2.161, "bader_charge_e": 2.67, "anions": ["8 O on 3 cations at 2.12 Å, -1.33 e", "8 O on 4 cations at 2.20 Å, -1.34 e"]}, "layers_of_cations_from_the_top": {"coordination": [5.3, 6.7, 6.8, 6.8, 6.7, 5.3], "bond_A": [2.076, 2.16, 2.159, 2.159, 2.16, 2.076], "bader_charge_e": [2.59, 2.66, 2.67, 2.67, 2.66, 2.59]}, "each_face's_anions_and_any_foreign_ones_inside": {"top": ["2 O on 2 cations at 1.99 Å, -1.28 e", "6 O on 3 cations at 2.12 Å, -1.31 e"], "bottom": ["2 O on 2 cations at 1.99 Å, -1.28 e", "6 O on 3 cations at 2.12 Å, -1.31 e"]}, "cell_A": [[5.372, 0.0, 0.0], [0.0, 10.276, 0.0], [0.0, 0.0, 29.4]], "fractional_positions": {"O": "0.8455 0.7996 0.7620; 0.3456 0.7009 0.7619; 0.7451 0.5176 0.7111; 0.2451 0.9830 0.7111; 0.2196 0.4812 0.7100; 0.7197 0.0194 0.7100; 0.6265 0.7794 0.6796; 0.1263 0.7212 0.6796; 0.6263 0.2882 0.6506; 0.1263 0.2124 0.6506; 0.7617 0.5212 0.6258; 0.2616 0.9794 0.6257; 0.2419 0.4774 0.6251; 0.7418 0.0233 0.6251; 0.8830 0.7968 0.6004; 0.3831 0.7038 0.6004; 0.3781 0.2094 0.5650; 0.8780 0.2913 0.5650; 0.7427 0.5204 0.5422; 0.2427 0.9802 0.5422; 0.2649 0.4777 0.5416; 0.7649 0.0230 0.5416; 0.1268 0.7096 0.5184; 0.6267 0.7910 0.5184; 0.1267 0.2096 0.4816; 0.6267 0.2910 0.4816; 0.7649 0.5230 0.4584; 0.2648 0.9777 0.4583; 0.2427 0.4802 0.4578; 0.7427 0.0204 0.4578; 0.8780 0.7913 0.4350; 0.3781 0.7094 0.4350; 0.3830 0.2039 0.3996; 0.8830 0.2968 0.3996; 0.7418 0.5233 0.3749; 0.2418 0.9774 0.3748; 0.7616 0.0212 0.3742; 0.2615 0.4794 0.3742; 0.1262 0.7125 0.3494; 0.6262 0.7882 0.3493; 0.6261 0.2795 0.3204; 0.1263 0.2213 0.3204; 0.2197 0.9813 0.2899; 0.7195 0.5195 0.2899; 0.7451 0.0177 0.2889; 0.2449 0.4831 0.2888; 0.8454 0.2997 0.2381; 0.3455 0.2011 0.2380", "Hf": "0.5161 0.8572 0.7380; 0.0158 0.6435 0.7380; 0.4670 0.5949 0.6697; 0.9671 0.9057 0.6696; 0.9693 0.3928 0.6665; 0.4693 0.1078 0.6665; 0.5391 0.3821 0.5842; 0.0391 0.1186 0.5842; 0.0411 0.6243 0.5826; 0.5411 0.8763 0.5826; 0.9692 0.3869 0.5005; 0.4692 0.1138 0.5005; 0.4692 0.6138 0.4994; 0.9692 0.8868 0.4994; 0.0410 0.1243 0.4174; 0.5411 0.3763 0.4174; 0.0391 0.6186 0.4158; 0.5391 0.8821 0.4157; 0.4691 0.6078 0.3335; 0.9692 0.8929 0.3335; 0.4670 0.0950 0.3303; 0.9669 0.4057 0.3303; 0.5157 0.3573 0.2619; 0.0160 0.1435 0.2619"}}, "notes_on_the_results": {"doubts": ["Any faces with which it leaves its phase are passed over, so its faces needn't be those that it has at other thicknesses.", "At this strain one or both faces take another form than the unstrained film's, with nearly the same energy. That, and not the strain itself, is the main cause of the change in its levels.", "No barrier towards the lower film was calculated, so this one may only rest on a shoulder on the way there."]}, "run_times": ["a crystal's r²SCAN+rVV10 relaxation in VASP, with steps from PET-MAD, 4 runs (12 to 24 atoms): 415 to 521 s each on 16 vCPUs (AMD EPYC, Intel Xeon).", "a search of the faces with the learned potential PET-MAD, 6 runs (72 atoms): 231 to 626 s each on 16 vCPUs (AMD EPYC, Intel Xeon).", "a film's r²SCAN+rVV10 relaxation in VASP, with steps from PET-MAD, 8 runs (72 atoms): 774 to 1,379 s each on 16 vCPUs (AMD EPYC, Intel Xeon).", "relaxations with the learned potential PET-MAD, 4 runs (72 atoms): 50 to 112 s each on 8 vCPUs (AMD EPYC, Intel Xeon).", "a film's single points in VASP, in r²SCAN+rVV10, r²SCAN, PBEsol and the LDA, with Bader's charges by critic2 (72 atoms): 1,367 s on 16 vCPUs (Intel Xeon).", "a film's one-shot HSE06 single point in VASP, after one in r²SCAN+rVV10 (72 atoms): 1,982 s on 32 vCPUs (AMD EPYC).", "a crystal's single points in VASP, in r²SCAN+rVV10, r²SCAN, PBEsol and the LDA, with Bader's charges by critic2, 2 runs (24 atoms): 298 to 306 s each on 8 vCPUs (AMD EPYC).", "a crystal's one-shot HSE06 single point in VASP, after one in r²SCAN+rVV10, 3 runs (24 atoms): 238 to 279 s each on 16 vCPUs (AMD EPYC, Intel Xeon).", "a crystal's single points in VASP, in r²SCAN+rVV10, r²SCAN, PBEsol and the LDA, with Bader's charges by critic2, 2 runs (12 to 24 atoms): 176 to 325 s each on 16 vCPUs (AMD EPYC).", "a crystal's one-shot HSE06 single point in VASP, after one in r²SCAN+rVV10 (12 atoms): 135 s on 8 vCPUs (AMD EPYC).", "a crystal's r²SCAN+rVV10 relaxation in VASP, with steps from PET-MAD, 6 runs (12 atoms): 264 to 519 s each on 8 vCPUs (AMD EPYC)."]}